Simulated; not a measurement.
{"material": "TaIr on H-terminated diamond(111)", "family": "contacts to diamond", "design": {"semiconductor": "diamond", "face": "(111)", "contact": "TaIr", "termination": "H"}, "name": "TaIr on H-terminated diamond(111)", "semiconductor": "diamond", "semiconductor_face": "(111)", "contact": "TaIr", "contact_structure": "relaxed from COD 1523600", "contact_space_group": "Pmma", "spin": "none, so any magnetic order is left out", "terminating_element": "H", "segregated_element": null, "method": "Periodic cells of alternating semiconductor and contact, each with two interfaces and its own orientation of the contact, which takes the strain. The learned potential PET-MAD chose each cell's endings and arrangement. Our DFT code then relaxed all but the semiconductor's middle in r²SCAN (PAW, 480 eV). A barrier joins r²SCAN's Fermi level to the bulk's HSE06 band edges through the electrostatic potential in that middle, with spin–orbit coupling in the valence edge. It and the interface energy are means of the cell's two interfaces. The interface energy is against the bulk semiconductor and the strained contact, whose strain energy is the learned potential's, at the chemical potentials given, which are in the middle of any range that is left free, and against the pure element for any added atoms. That with no reservoir has each cell at the potentials that favour it least, of those that the two crystals allow. A relaxation has settled once its forces are under 0.12 eV/Å and the next step promises under 0.03 eV, or once they are under 0.35 eV/Å and two steps have gained under 0.03 eV.", "check_against_measurements": {"summary": "This method failed its comparison with measurements on such contacts. Against published hole barriers of 38 contacts on bare or terminated diamond, it was 0.62 eV off (root mean square), and 0.31 eV too high on average. The difference between two contacts or terminations was 0.66 eV off, which ties with the 0.67 eV of predicting none. Compounds and interface energies are unchecked. That comparison came before terminated faces were made to keep their order, and a rerun of most of those cases was no better. The calculated gap is 5.30 eV, against a measured 5.47 (as quoted by Baumann and Nemanich, Journal of Applied Physics 83, 2072, 1998). So these values are this method's, and aren't known to be a real contact's.", "properties": {}}, "notes": ["with one cell, the barrier is that of the arrangement found, and another search could give a different one", "every interface is clean and at 0 K; the search lets the outer 3 to 4 Å of each crystal mix, which for a reactive metal can take up most or all of the contact, as that may be only 11 Å thick", "the search is short and can miss the lowest arrangement, and the barriers have no image lowering or band bending", "the k-mesh is shifted to leave out the zone's centre, so states at a band's very edge aren't sampled; a negative barrier means that the Fermi level lies in the band, and its size is rough", "VASP supplied the band edges' small steps from the k-mesh to the true extrema, and the spin–orbit shift", "each face has one terminating atom for each of its outer atoms, and the search favoured arrangements that keep that layer on it under the contact"], "electron_barrier_eV": 4.39, "hole_barrier_eV": 0.9, "hse06_band_gap_eV": 5.3, "interface_energy_J_per_m2": 1.68, "interface_energy_with_no_reservoir_J_per_m2": 1.68, "values_are": "means over the cells", "cells_without_a_result": 0, "barrier_standard_error_eV": 0.14, "barrier_standard_error_is": "from the 0.14 eV by which such a contact's cells usually scatter", "chemical_potentials_against_the_elements_eV": {"C": 0.0, "Ta": -0.64, "Ir": -0.64}, "cells": [{"contact_face": "(100)", "contact_strains_percent": [4.3, 1.6], "area_angstrom2": 43.9, "formula": "C160H16Ir30Ta30", "electron_barrier_eV": 4.39, "hole_barrier_eV": 0.9, "interface_energy_J_per_m2": 1.68, "k_mesh": [6, 4, 1], "largest_force_eV_per_angstrom": 0.246, "relaxation_settled": true, "thickest_mixed_layer_angstrom": 0.0, "contact_atoms": 60, "contact_atoms_over_3.6_angstrom_from_the_semiconductors": 60, "structure_from_the_learned_potential": {"lattice_angstrom": [[5.035, 0.0, 0.0], [0.0, 8.722, 0.0], [-2.382, -1.259, 46.594]], "species": ["Ir", "Ir", "Ir", "Ta", "Ta", "Ta", "Ir", "Ir", "Ta", "Ir", "Ta", "Ta", "H", "H", "H", "H", "H", "H", "H", "H", "C", "C", "C", "C", "C", "C", "C", "C", "C", "C", "C", "C", "C", "C", "C", "C", "C", "C", "C", "C", "C", "C", "C", "C", "C", "C", "C", "C", "C", "C", "C", "C", "C", "C", "C", "C", "C", "C", "C", "C", "C", "C", "C", "C", "C", "C", "C", "C", "C", "C", "C", "C", "C", "C", "C", "C", "C", "C", "C", "C", "C", "C", "C", "C", "C", "C", "C", "C", "C", "C", "C", "C", "C", "C", "C", "C", "C", "C", "C", "C", "C", "C", "C", "C", "C", "C", "C", "C", "C", "C", "C", "C", "C", "C", "C", "C", "C", "C", "C", "C", "C", "C", "C", "C", "C", "C", "C", "C", "C", "C", "C", "C", "C", "C", "C", "C", "C", "C", "C", "C", "C", "C", "C", "C", "C", "C", "C", "C", "C", "C", "C", "C", "C", "C", "C", "C", "C", "C", "C", "C", "C", "C", "C", "C", "C", "C", "C", "C", "C", "C", "C", "C", "C", "C", "C", "C", "C", "C", "C", "C", "H", "H", "H", "H", "H", "H", "H", "H", "Ir", "Ta", "Ir", "Ir", "Ta", "Ta", "Ta", "Ta", "Ta", "Ir", "Ir", "Ir", "Ta", "Ta", "Ta", "Ir", "Ir", "Ir", "Ta", "Ta", "Ta", "Ir", "Ir", "Ir", "Ir", "Ir", "Ir", "Ta", "Ta", "Ta", "Ta", "Ta", "Ta", "Ir", "Ir", "Ir", "Ta", "Ta", "Ta", "Ir", "Ir", "Ir", "Ir", "Ir", "Ir", "Ta", "Ta", "Ta"], "cartesian_positions_angstrom": [[4.613, 7.266, -16.453], [4.613, 1.447, -16.452], [4.615, 4.357, -16.451], [2.148, 8.716, -16.451], [2.153, 5.808, -16.448], [2.152, 2.902, -16.448], [2.542, 7.266, -14.3], [2.54, 1.443, -14.3], [0.057, 5.821, -14.302], [2.545, 4.355, -14.297], [0.056, 2.899, -14.301], [0.052, 8.723, -14.287], [5.032, 8.724, -11.625], [2.518, 4.358, -11.616], [3.767, 2.174, -11.611], [5.028, 4.365, -11.605], [3.769, 6.548, -11.608], [1.269, 2.176, -11.611], [1.265, 6.551, -11.612], [2.525, -0.003, -11.615], [3.772, 2.178, -10.505], [2.517, 4.361, -10.505], [3.776, 6.542, -10.503], [-0.002, 0.001, -10.505], [1.258, 2.182, -10.506], [2.519, 8.718, -10.513], [1.257, 6.542, -10.507], [-0.004, 4.361, -10.497], [-0.001, 7.269, -10.024], [3.775, 0.725, -10.026], [1.258, 5.088, -10.02], [1.261, 0.725, -10.026], [5.031, 2.905, -10.022], [2.518, 2.909, -10.021], [3.772, 5.09, -10.021], [2.518, 7.266, -10.019], [-0.0, 7.268, -8.473], [3.777, 0.726, -8.476], [1.258, 0.722, -8.475], [1.263, 5.09, -8.47], [2.517, 7.273, -8.472], [0.002, 2.908, -8.472], [3.776, 5.089, -8.472], [2.522, 2.912, -8.473], [1.258, 7.993, -7.959], [0.001, 5.814, -7.955], [3.782, 3.637, -7.954], [3.776, 7.994, -7.96], [2.52, 5.821, -7.958], [5.036, 1.453, -7.962], [1.26, 3.635, -7.955], [2.516, 1.454, -7.961], [1.258, 7.989, -6.419], [5.038, 5.812, -6.415], [3.779, 7.992, -6.421], [2.522, 5.814, -6.417], [3.78, 3.628, -6.414], [1.264, 3.631, -6.414], [5.036, 1.451, -6.422], [2.518, 1.452, -6.42], [5.036, 8.72, -5.908], [3.781, 6.541, -5.904], [1.262, 6.536, -5.901], [2.519, 8.718, -5.91], [3.777, 2.174, -5.903], [1.258, 2.176, -5.904], [5.038, 4.358, -5.904], [2.523, 4.36, -5.904], [5.038, 0.001, -4.37], [1.262, 6.54, -4.362], [3.778, 2.179, -4.365], [3.777, 6.54, -4.365], [1.261, 2.182, -4.365], [2.521, 0.0, -4.369], [2.523, 4.363, -4.366], [5.037, 4.357, -4.365], [3.782, 5.087, -3.85], [1.261, 5.084, -3.851], [0.002, 7.268, -3.85], [3.779, 0.726, -3.849], [2.52, 7.27, -3.85], [1.263, 0.728, -3.851], [0.001, 2.904, -3.849], [2.52, 2.909, -3.85], [3.777, 5.088, -2.313], [1.259, 5.088, -2.313], [0.0, 7.268, -2.313], [3.777, 0.727, -2.313], [2.518, 7.268, -2.313], [1.259, 0.727, -2.313], [0.0, 2.907, -2.313], [2.518, 2.907, -2.313], [0.0, 5.814, -1.799], [2.518, 5.814, -1.799], [1.259, 7.995, -1.799], [0.0, 1.454, -1.799], [3.777, 7.995, -1.799], [2.518, 1.454, -1.799], [1.259, 3.634, -1.799], [3.777, 3.634, -1.799], [0.0, 5.814, -0.257], [2.518, 5.814, -0.257], [1.259, 7.995, -0.257], [0.0, 1.454, -0.257], [3.777, 7.995, -0.257], [2.518, 1.454, -0.257], [1.259, 3.634, -0.257], [3.777, 3.634, -0.257], [1.259, 6.541, 0.257], [3.777, 6.541, 0.257], [2.518, 8.722, 0.257], [1.259, 2.18, 0.257], [0.0, 0.0, 0.257], [3.777, 2.18, 0.257], [2.518, 4.361, 0.257], [0.0, 4.361, 0.257], [1.259, 6.541, 1.799], [3.777, 6.541, 1.799], [2.518, 8.722, 1.799], [1.259, 2.18, 1.799], [0.0, 0.0, 1.799], [3.777, 2.18, 1.799], [2.518, 4.361, 1.799], [0.0, 4.361, 1.799], [2.518, 7.268, 2.313], [0.0, 7.268, 2.313], [3.777, 0.727, 2.313], [2.518, 2.907, 2.313], [1.259, 0.727, 2.313], [0.0, 2.907, 2.313], [3.777, 5.088, 2.313], [1.259, 5.088, 2.313], [2.515, 7.271, 3.848], [-0.001, 7.266, 3.852], [3.777, 0.727, 3.85], [2.52, 2.905, 3.852], [1.258, 0.723, 3.851], [-0.002, 2.909, 3.848], [3.781, 5.085, 3.849], [1.257, 5.086, 3.847], [1.259, 3.632, 4.361], [1.258, 7.992, 4.366], [2.519, 5.815, 4.358], [3.774, 7.993, 4.364], [5.037, 1.456, 4.359], [3.778, 3.633, 4.364], [2.516, 1.451, 4.365], [5.037, 5.813, 4.365], [3.774, 7.996, 5.906], [1.257, 3.636, 5.902], [-0.001, 1.459, 5.9], [1.257, 7.994, 5.905], [2.516, 5.815, 5.899], [2.515, 1.456, 5.902], [3.779, 3.635, 5.904], [0.002, 5.817, 5.902], [5.035, 0.003, 6.411], [2.514, 0.003, 6.413], [0.001, 4.364, 6.413], [1.259, 2.183, 6.416], [3.772, 2.182, 6.417], [2.517, 4.359, 6.414], [3.778, 6.544, 6.414], [1.258, 6.543, 6.42], [2.518, 0.0, 7.955], [3.776, 2.18, 7.963], [-0.002, -0.002, 7.956], [2.516, 4.36, 7.961], [5.034, 4.362, 7.959], [1.258, 6.544, 7.965], [1.257, 2.182, 7.961], [3.774, 6.544, 7.959], [-0.001, 2.91, 8.438], [3.776, 0.724, 8.438], [1.256, 5.088, 8.443], [2.517, 7.272, 8.445], [-0.004, 7.27, 8.443], [1.258, 0.724, 8.431], [2.517, 2.907, 8.446], [3.776, 5.089, 8.435], [3.766, 0.714, 9.542], [-0.001, 2.912, 9.547], [1.27, 5.089, 9.55], [2.514, 7.28, 9.549], [1.275, 0.717, 9.538], [3.759, 5.091, 9.54], [2.521, 2.911, 9.558], [0.002, 7.269, 9.563], [2.558, 3.089, 12.239], [0.008, 7.445, 12.237], [2.565, 6.002, 12.241], [2.561, 0.178, 12.241], [0.007, 4.549, 12.249], [0.005, 1.632, 12.251], [2.971, 4.536, 14.388], [2.969, 1.63, 14.388], [2.974, 7.444, 14.39], [0.504, 6.001, 14.406], [0.502, 3.092, 14.407], [0.503, 0.183, 14.408], [4.887, 4.554, 16.699], [4.888, 7.461, 16.702], [4.888, 1.647, 16.697], [2.328, 3.094, 16.668], [2.328, 6.001, 16.667], [2.329, 0.187, 16.668], [2.996, 4.549, 18.892], [2.996, 7.456, 18.892], [2.996, 1.642, 18.892], [0.481, 3.096, 18.926], [0.482, 6.003, 18.926], [0.482, 0.19, 18.926], [3.768, 3.097, 21.155], [3.768, 6.004, 21.154], [3.768, 0.19, 21.154], [1.249, 4.552, 21.17], [1.249, 7.46, 21.17], [1.249, 1.645, 21.17], [4.363, 4.55, 23.391], [4.362, 7.458, 23.39], [4.363, 1.643, 23.39], [1.898, 3.099, 23.397], [1.898, 6.006, 23.396], [1.898, 0.192, 23.396], [1.241, 4.553, 25.634], [1.239, 7.46, 25.632], [1.241, 1.645, 25.634], [3.765, 3.1, 25.635], [3.765, 6.007, 25.634], [3.765, 0.194, 25.634], [0.478, 3.099, 27.878], [0.476, 6.007, 27.879], [0.476, 0.192, 27.879], [2.998, 4.554, 27.868], [2.997, 7.461, 27.863], [2.998, 1.646, 27.868]]}, "structure_relaxed_in_r2scan": {"lattice_angstrom": [[5.035, 0.0, 0.0], [0.0, 8.722, 0.0], [-2.473, -1.257, 46.676]], "species": ["Ir", "Ir", "Ir", "Ta", "Ta", "Ta", "Ir", "Ir", "Ta", "Ir", "Ta", "Ta", "H", "H", "H", "H", "H", "H", "H", "H", "C", "C", "C", "C", "C", "C", "C", "C", "C", "C", "C", "C", "C", "C", "C", "C", "C", "C", "C", "C", "C", "C", "C", "C", "C", "C", "C", "C", "C", "C", "C", "C", "C", "C", "C", "C", "C", "C", "C", "C", "C", "C", "C", "C", "C", "C", "C", "C", "C", "C", "C", "C", "C", "C", "C", "C", "C", "C", "C", "C", "C", "C", "C", "C", "C", "C", "C", "C", "C", "C", "C", "C", "C", "C", "C", "C", "C", "C", "C", "C", "C", "C", "C", "C", "C", "C", "C", "C", "C", "C", "C", "C", "C", "C", "C", "C", "C", "C", "C", "C", "C", "C", "C", "C", "C", "C", "C", "C", "C", "C", "C", "C", "C", "C", "C", "C", "C", "C", "C", "C", "C", "C", "C", "C", "C", "C", "C", "C", "C", "C", "C", "C", "C", "C", "C", "C", "C", "C", "C", "C", "C", "C", "C", "C", "C", "C", "C", "C", "C", "C", "C", "C", "C", "C", "C", "C", "C", "C", "C", "C", "H", "H", "H", "H", "H", "H", "H", "H", "Ir", "Ta", "Ir", "Ir", "Ta", "Ta", "Ta", "Ta", "Ta", "Ir", "Ir", "Ir", "Ta", "Ta", "Ta", "Ir", "Ir", "Ir", "Ta", "Ta", "Ta", "Ir", "Ir", "Ir", "Ir", "Ir", "Ir", "Ta", "Ta", "Ta", "Ta", "Ta", "Ta", "Ir", "Ir", "Ir", "Ta", "Ta", "Ta", "Ir", "Ir", "Ir", "Ir", "Ir", "Ir", "Ta", "Ta", "Ta"], "cartesian_positions_angstrom": [[4.676, 7.266, -16.51], [4.676, 1.449, -16.509], [4.678, 4.358, -16.51], [2.166, 8.719, -16.592], [2.166, 5.81, -16.591], [2.167, 2.906, -16.59], [2.549, 7.267, -14.412], [2.549, 1.448, -14.411], [-0.044, 5.814, -14.364], [2.556, 4.358, -14.405], [-0.044, 2.902, -14.365], [-0.045, 8.718, -14.356], [5.041, 8.723, -11.625], [2.52, 4.366, -11.617], [3.77, 2.176, -11.617], [5.039, 4.357, -11.623], [3.771, 6.54, -11.618], [1.27, 2.18, -11.621], [1.265, 6.539, -11.619], [2.516, -0.005, -11.622], [3.777, 2.18, -10.508], [2.521, 4.362, -10.51], [3.78, 6.54, -10.508], [0.002, 0.002, -10.51], [1.262, 2.183, -10.514], [2.52, 8.717, -10.518], [1.257, 6.539, -10.511], [0.002, 4.358, -10.511], [0.001, 7.27, -10.029], [3.776, 0.726, -10.03], [1.26, 5.086, -10.029], [1.264, 0.728, -10.031], [5.037, 2.905, -10.028], [2.519, 2.909, -10.026], [3.781, 5.086, -10.031], [2.518, 7.265, -10.028], [-0.003, 7.271, -8.477], [3.775, 0.733, -8.477], [1.253, 0.732, -8.479], [1.255, 5.092, -8.478], [2.516, 7.272, -8.477], [-0.002, 2.916, -8.478], [3.77, 5.086, -8.479], [2.512, 2.906, -8.475], [1.256, 8.001, -7.966], [-0.007, 5.815, -7.97], [3.77, 3.632, -7.967], [3.774, 8.001, -7.964], [2.514, 5.818, -7.968], [5.032, 1.463, -7.968], [1.257, 3.638, -7.968], [2.513, 1.453, -7.964], [1.255, 8.001, -6.422], [5.029, 5.816, -6.426], [3.772, 7.999, -6.42], [2.514, 5.816, -6.423], [3.771, 3.635, -6.425], [1.254, 3.636, -6.426], [5.03, 1.458, -6.426], [2.515, 1.458, -6.421], [5.031, 8.728, -5.912], [3.773, 6.545, -5.909], [1.253, 6.544, -5.914], [2.514, 8.726, -5.906], [3.773, 2.183, -5.911], [1.254, 2.183, -5.914], [5.03, 4.363, -5.914], [2.513, 4.362, -5.912], [5.034, -0.001, -4.37], [1.257, 6.542, -4.371], [3.776, 2.178, -4.369], [3.775, 6.542, -4.367], [1.255, 2.178, -4.372], [2.516, -0.002, -4.363], [2.516, 4.358, -4.369], [5.034, 4.36, -4.372], [3.775, 5.088, -3.855], [1.257, 5.088, -3.856], [-0.002, 7.267, -3.854], [3.776, 0.724, -3.854], [2.515, 7.265, -3.855], [1.257, 0.726, -3.855], [-0.002, 2.907, -3.855], [2.515, 2.903, -3.855], [3.777, 5.088, -2.313], [1.259, 5.088, -2.313], [0.0, 7.268, -2.313], [3.777, 0.727, -2.313], [2.518, 7.268, -2.313], [1.259, 0.727, -2.313], [0.0, 2.907, -2.313], [2.518, 2.907, -2.313], [0.0, 5.814, -1.799], [2.518, 5.814, -1.799], [1.259, 7.995, -1.799], [0.0, 1.454, -1.799], [3.777, 7.995, -1.799], [2.518, 1.454, -1.799], [1.259, 3.634, -1.799], [3.777, 3.634, -1.799], [0.0, 5.814, -0.257], [2.518, 5.814, -0.257], [1.259, 7.995, -0.257], [0.0, 1.454, -0.257], [3.777, 7.995, -0.257], [2.518, 1.454, -0.257], [1.259, 3.634, -0.257], [3.777, 3.634, -0.257], [1.259, 6.541, 0.257], [3.777, 6.541, 0.257], [2.518, 8.722, 0.257], [1.259, 2.18, 0.257], [0.0, 0.0, 0.257], [3.777, 2.18, 0.257], [2.518, 4.361, 0.257], [0.0, 4.361, 0.257], [1.259, 6.541, 1.799], [3.777, 6.541, 1.799], [2.518, 8.722, 1.799], [1.259, 2.18, 1.799], [0.0, 0.0, 1.799], [3.777, 2.18, 1.799], [2.518, 4.361, 1.799], [0.0, 4.361, 1.799], [2.518, 7.268, 2.313], [0.0, 7.268, 2.313], [3.777, 0.727, 2.313], [2.518, 2.907, 2.313], [1.259, 0.727, 2.313], [0.0, 2.907, 2.313], [3.777, 5.088, 2.313], [1.259, 5.088, 2.313], [2.519, 7.267, 3.856], [-0.001, 7.266, 3.856], [3.776, 0.729, 3.855], [2.515, 2.914, 3.854], [1.258, 0.73, 3.854], [-0.002, 2.912, 3.855], [3.776, 5.088, 3.854], [1.261, 5.09, 3.852], [1.257, 3.638, 4.369], [1.259, 7.997, 4.366], [2.519, 5.814, 4.374], [3.777, 7.996, 4.37], [5.035, 1.457, 4.368], [3.774, 3.636, 4.37], [2.517, 1.459, 4.367], [5.036, 5.812, 4.37], [3.778, 7.999, 5.915], [1.255, 3.634, 5.91], [0.001, 1.458, 5.909], [1.255, 7.996, 5.911], [2.521, 5.814, 5.917], [2.518, 1.456, 5.91], [3.774, 3.632, 5.911], [0.0, 5.811, 5.912], [5.035, 0.006, 6.426], [2.514, 0.004, 6.421], [-0.003, 4.357, 6.422], [1.26, 2.181, 6.42], [3.777, 2.179, 6.422], [2.515, 4.359, 6.418], [3.78, 6.543, 6.424], [1.259, 6.54, 6.42], [2.515, 0.0, 7.973], [3.773, 2.183, 7.971], [-0.004, 0.004, 7.976], [2.518, 4.359, 7.968], [5.032, 4.359, 7.971], [1.258, 6.543, 7.974], [1.259, 2.181, 7.969], [3.776, 6.543, 7.976], [-0.001, 2.906, 8.449], [3.772, 0.73, 8.452], [1.256, 5.087, 8.451], [2.517, 7.269, 8.455], [-0.0, 7.271, 8.448], [1.255, 0.728, 8.451], [2.515, 2.909, 8.46], [3.774, 5.088, 8.456], [3.766, 0.726, 9.558], [-0.009, 2.909, 9.562], [1.265, 5.093, 9.563], [2.521, 7.272, 9.558], [1.267, 0.718, 9.562], [3.768, 5.094, 9.561], [2.519, 2.909, 9.564], [-0.007, 7.263, 9.565], [2.784, 3.095, 12.406], [0.339, 7.462, 12.224], [2.796, 6.004, 12.409], [2.798, 0.188, 12.411], [0.342, 4.569, 12.232], [0.342, 1.648, 12.24], [2.938, 4.553, 14.564], [2.937, 1.647, 14.565], [2.938, 7.461, 14.566], [0.407, 6.012, 14.431], [0.405, 3.105, 14.431], [0.406, 0.194, 14.432], [4.819, 4.554, 16.808], [4.82, 7.462, 16.81], [4.819, 1.647, 16.808], [2.246, 3.101, 16.715], [2.246, 6.007, 16.715], [2.246, 0.194, 16.715], [2.962, 4.555, 18.936], [2.961, 7.462, 18.936], [2.962, 1.647, 18.936], [0.448, 3.101, 19.012], [0.448, 6.008, 19.013], [0.448, 0.194, 19.013], [3.755, 3.101, 21.21], [3.756, 6.008, 21.21], [3.756, 0.194, 21.21], [1.287, 4.554, 21.21], [1.287, 7.462, 21.21], [1.287, 1.647, 21.21], [4.35, 4.554, 23.435], [4.35, 7.462, 23.434], [4.35, 1.648, 23.434], [1.882, 3.101, 23.432], [1.883, 6.008, 23.432], [1.883, 0.194, 23.431], [1.247, 4.555, 25.657], [1.246, 7.462, 25.656], [1.247, 1.648, 25.657], [3.74, 3.101, 25.672], [3.74, 6.008, 25.671], [3.74, 0.194, 25.672], [0.449, 3.101, 27.893], [0.449, 6.008, 27.893], [0.449, 0.194, 27.893], [2.936, 4.555, 27.892], [2.936, 7.462, 27.89], [2.937, 1.647, 27.893]]}}], "run_times": ["structure search with the learned potential PET-MAD (236 atoms): 2,153 s on 16 vCPUs (AMD EPYC).", "r²SCAN relaxation in our DFT code (236 atoms): 1,231 s on 16 vCPUs (Intel Xeon).", "r²SCAN single point in our DFT code (236 atoms): 2,111 s on 16 vCPUs (AMD EPYC)."]}